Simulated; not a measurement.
{"formula": "Ba2CoTeO6", "space_group": "Fm-3m", "property": "magnetic ordering temperature, exchange couplings and magnons", "method": {"name": "r²SCAN+U (U = 2.3 eV on Co) fit to collinear orders' energies, with a classical Monte Carlo", "program": "The DFT code and UppASD 6.0.2", "known_error": "On oxides and fluorides with a U it was mostly too low, and came within a quarter of the measured ordering temperature for 7 of 9 in our first test but only 1 of 11 in a second, where it gave 0.1 to 2 times the measured one, and it was far too high for a ferromagnetic iodide."}, "notes": ["The couplings are from the energies of collinear orders, with the relaxed crystal held. 14 runs were made, in cells of up to 40 atoms. The k-meshes have 60 to 108 points.", "The magnons are from linear spin-wave theory without anisotropy.", "The Curie–Weiss temperature is much rougher than an ordering temperature, and can have the wrong sign where couplings compete.", "A coupling's neighbours are the number of such pairs that an atom of its first site has, on average.", "With the same couplings, quantum spins S would have mean-field and Curie–Weiss temperatures (S + 1)/S times as large as these classical ones.", "With a U the couplings and magnons may still be too strong. Classical spins order too low, which can hide that in the temperature.", "The values leave out spin–orbit coupling.", "The remaining notes are on the crystal's structure and ground state.", "In our tests on oxides, the gap in r²SCAN with a U missed measured ones by 0.5 eV on average, and was about as often too wide as too narrow.", "r²SCAN+U can choose the wrong magnetic order, or give one to a crystal that really has none."], "caution": "Some of these results are doubtful; see the notes after them.", "structure": {"cell": {"a": 8.155}, "sites": [["Ba", "8c", 0.25, 0.25, 0.25], ["Co", "4a", 0, 0, 0], ["Te", "4b", 0.5, 0.5, 0.5], ["O", "24e", 0.2622, 0, 0]], "relaxed_in": "r²SCAN+U (U = 2.3 eV on Co)", "starting_structure": "a calculated one from the Alexandria database"}, "values": {"neel_temperature_K": 18, "mean_field_temperature_K": 42, "curie_weiss_temperature_K": -112, "model_keeps_the_order": true, "magnon_bandwidth_meV": 14, "fastest_magnon_speed_km_per_s": 8.5, "slowest_magnon_speed_km_per_s": 1.8, "mean_spins_with_what_they_induce_μB": {"Co": 3.0}, "chief_couplings": [{"pair": "Co–Co", "distance_Å": 5.77, "neighbours": 6, "spins": "67% opposed", "J_meV": -2.58}, {"pair": "Co–Co", "distance_Å": 5.77, "neighbours": 6, "spins": "67% opposed", "J_meV": -2.41}, {"pair": "Co–Co", "distance_Å": 8.16, "neighbours": 6, "spins": "parallel", "J_meV": 0.17}]}, "ground_state": {"method": "r²SCAN+U", "program": "dft", "energy_above_hull_meV_per_atom": 0, "magnetic_order": "antiferromagnetic"}, "notes_on_the_results": {"notes": ["They are fitted to E = −Σ J e·e over pairs of unit vectors, so a positive J favours parallel spins. There are 3 couplings, out to 8.2 Å, which take in those of longer bonds. The fit misses the energies by 0.03 meV per spin, where those energies span 20 meV per spin. Its orbitals' filling has less symmetry than its atoms, so pairs that only the atoms' symmetry relates have couplings of their own, and the spins' order is given its best orientation to the orbitals. The model keeps that filling at every temperature.", "All of one atom's couplings add up to: Co +11.0 meV. In such a sum each counts as positive where it favours this order. In the model, parallel spins lie 20 meV per spin above this order, with the structure held.", "In the model this order is stable against every small turn, so no spiral, canting or other order lies lower.", "Couplings that oppose this order cancel 48% of those that favour it. The Monte Carlo's figure is sensitive to errors in that share."]}, "run_times": {"this_property": ["r²SCAN+U single point, 14 runs (spin-polarised): from 20 s (20 atoms, 108 k-points) to 3.8 min (40 atoms, 75 k-points) on 16 vCPUs (Intel Xeon), summing to 23 min.", "UppASD, classical Heisenberg Monte Carlo temperature scan with the model's ground state and spin waves (2 spins and 18 couplings per cell, supercells of some thousands of spins): 43 s on 16 vCPUs (AMD EPYC).", "Together these used 6.4 vCPU-hours."]}}